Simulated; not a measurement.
{"formula": "Ba5P4", "space_group": "Pnma", "property": "large polarons", "method": {"name": "r²SCAN+rVV10, by Fröhlich's model and Feynman's solution of it, from the band masses, the Born charges and the vibrations at Γ, with the response to a field in r²SCAN", "program": "dft", "known_error": "In our tests on six simple semiconductors and halides, the electrons' coupling lay within 20% of the value that follows from measurements in five (listed by Devreese, arXiv:cond-mat/0004497) and was half of it in CuCl (whose measured phonon we took from memory), and holes, edges of d or f bands and compounds of Pb, Bi or Po weren't tested."}, "notes": ["Masses are in electron masses, at the polar phonons' energy from each band edge, and α is the Fröhlich coupling. The model leaves out short-range forces, which can trap a carrier whatever its α.", "Here k is in the reciprocal vectors of the cell that is given.", "The remaining notes are on the crystal's structure and ground state.", "The gap in r²SCAN+rVV10 is typically 20 to 30% too narrow, by our tests."], "caution": "Some of these results are doubtful; see the notes after them.", "values": {"electron_frohlich_coupling": null, "electron_polaron_binding_meV": null, "electron_polaron_mass_m_e": null, "hole_frohlich_coupling": 1.73, "hole_polaron_binding_meV": 43, "hole_polaron_mass_m_e": 1.2, "mean_longitudinal_polar_phonon_meV": 24}, "structure": {"cell": {"a": 8.346, "b": 16.501, "c": 8.432}, "sites": [["Ba", "4c", 0.2398, 0.25, 0.0075], ["Ba", "8d", 0.0618, 0.1012, 0.6721], ["Ba", "8d", 0.0991, 0.6041, 0.844], ["P", "4c", 0.1366, 0.25, 0.4154], ["P", "4c", 0.332, 0.25, 0.6071], ["P", "8d", 0.2416, 0.0521, 0.0139]], "relaxed_in": "r²SCAN+rVV10", "starting_structure": "a measured one from the Crystallography Open Database"}, "ground_state": {"method": "r²SCAN+rVV10", "program": "dft", "energy_above_hull_meV_per_atom": 0, "magnetic_order": "none"}, "notes_on_the_results": {"notes": ["ε∞ is 8.34 and ε₀ is 21.9, and 1/ε∞ − 1/ε₀, as a mean over directions, is 0.0740. The longitudinal polar modes that screen most lie between 12 and 31 meV.", "Electrons, at a point near k = (0.47, 0, 0): the conductivity mass is 2.4, and α uses ⟨√m⟩² = 3.3, over 2 bands. Summed over the polar modes, α is 3.30, and with a mean phonon of 24 meV the length √(ħ/2mω) is 6.9 Å. The polaron is bound by 83.1 meV, and its mass is 5.4. With the band's anisotropy, the coupling adds to the polaron's mass, to first order, as α = 3.73 would in a round band. The bands' mixing, which is left out, would make the polaron heavier. By direction and band, the masses run from about 0.73 to 10 or more, so one mass stands for them only roughly. The conductivity mass and the polaron's mass are unsure, since they depend on how the band is interpolated and averaged between the calculated directions. The band is no ellipsoid, and by a rough estimate its warping could change the polaron's mass by over a fifth. None of these numbers for the electrons counts as a value, since in some directions their band turns back short of the energy at which its mass is fitted, so that the fitted masses jump from one direction to the next, and since in r²SCAN+rVV10 another valley at a point near k = (0.04, 0.08, 0.44), or a flat stretch of the band, lies within 0.05 eV of their edge, and the model leaves that out.", "Holes, at Γ: the conductivity mass is 0.84, and α uses ⟨√m⟩² = 0.94. Summed over the polar modes, α is 1.73, and with a mean phonon of 24 meV the length √(ħ/2mω) is 12.9 Å. The polaron is bound by 43.1 meV, and its mass is 1.2. With the band's anisotropy, the coupling adds to the polaron's mass, to first order, as α = 2.10 would in a round band. By direction and band, the masses run from about 0.45 to 3.2 or more, so one mass stands for them only roughly. Another valley at a point near k = (0.5, 0, 0.5), 0.09 eV further from the gap, is left out.", "Each band within 0.12 eV of an edge is calculated out to 0.4 Å⁻¹ from it, and interpolated smoothly between the calculated directions. The conductivity mass is from the carriers' mean squared speed in those bands, by Boltzmann's weights. Their kT is set to two fifths of the phonons' energy, so that a parabolic band's current would be carried at that energy.", "For the coupling and the range of masses, a band is taken as a parabola in each direction, which understates α and the polaron's mass where it flattens further out. Where it doesn't reach the phonons' energy, the parabola is fitted where it comes nearest to that, and is rough. In the coupling, a split-off band counts by its Boltzmann factor at 300 K, or is left out if it's over 0.04 eV away and flat in some direction. A polaron's mass is the conductivity mass times the factor that Feynman's whole solution gives for the ellipsoid that best fits its band.", "The lowest vibration at Γ, at 10 cm⁻¹, is too near zero to tell whether the crystal would distort.", "With so narrow a calculated gap, ε∞ and a light band's mass can be far off, and the polarons' values with them."]}, "run_times": {"this_property": ["r²SCAN+rVV10 finite-difference Γ-point phonons with their ground state (36 atoms, 24 k-points): 19 s on one H100 GPU.", "r²SCAN DFPT permittivity and Born charges with their ground state (36 atoms, 24 k-points, further k-points of its own for the field's response): 7 s on one H100 GPU.", "r²SCAN+rVV10 single point with band energies (36 atoms, 8 k-points, bands at 99 k-points): 5 s on one H100 GPU.", "r²SCAN+rVV10 single point with band energies, 3 runs (36 atoms, 8 k-points): from 8 s (bands at 7 k-points) to 26 s (bands at 56 k-points) on 16 vCPUs (AMD EPYC), summing to 48 s.", "r²SCAN+rVV10 single point with band energies, 4 runs (36 atoms, 8 k-points): from 23 s (bands at 1 k-point) to 50 s (bands at 7 k-points) on 4 vCPUs (Intel Xeon), summing to 2.6 min.", "Together these used 23 vCPU-minutes and 30 s of an H100."]}}